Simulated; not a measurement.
{"formula": "Fr2Al2Sb2O7", "space_group": "P-3m1", "property": "Mössbauer parameters", "of": {"nucleus": "121Sb"}, "method": {"name": "r²SCAN", "program": "dft", "known_error": "In our tests its isomer shifts missed 16 measured ones by 0.5 mm/s on average, and its quadrupole couplings missed 83 measured ones of various elements, three of them Sb's, by 10% in the median."}, "notes": ["The parameters are for atoms at rest. Velocities are for the γ ray of 37.13 keV. The coupling is eQVzz, for the ground level's tabulated quadrupole moment Q of −543 mb (Stone, IAEA, INDC(NDS)-0833, 2021).", "The isomer shift is against InSb, from the density at the nucleus by a straight line that is fitted to the measured shifts of 16 sites. In our tests that line put InSb itself at +0.47 mm/s, and not at zero. How well it ranks similar crystals hasn't been tested.", "Spin–orbit coupling is left out, which can move the gradients at and beside Sb. In our tests it moved some heavy elements' by next to nothing, and Bi's in Bi₂Se₃ by over half.", "The remaining notes are on the crystal's structure and ground state.", "Nearly all the compounds of Fr from which the hull is built are copies of like elements' compounds, so a missing competing phase is likelier than usual.", "The gap in r²SCAN is typically 20 to 30% too narrow, by our tests."], "structure": {"cell": {"a": 5.739, "c": 9.33}, "sites": [["Fr", "2d", "1/3", "2/3", 0.3953], ["Al", "2c", 0, 0, 0.1829], ["Sb", "2d", "1/3", "2/3", 0.8592], ["O", "1a", 0, 0, 0], ["O", "6i", 0.1668, 0.8332, 0.7473]], "relaxed_in": "r²SCAN", "starting_structure": "a guess, made by putting other elements into another crystal's structure, with its cell estimated from like compounds, by learned potentials and a fit to DFT's volumes"}, "values": {"sites": {"Sb": {"isomer_shift_mm_per_s": -1.18, "quadrupole_coupling_mm_per_s": 14.14, "Vzz_1e21_V_per_m2": -32.2, "asymmetry": 0, "Vzz_axis": "along c"}}}, "ground_state": {"method": "r²SCAN", "program": "dft", "energy_above_hull_meV_per_atom": 0, "magnetic_order": "none"}, "notes_on_the_results": {"notes": ["By Löwdin's projections, Sb's valence shell holds 1.58 s and 1.98 p electrons, of which the p orbital along the axis of Vzz holds 0.91 electrons, and the two across it 0.54 each on average. These counts move charge from anions to cations, so they compare only between sites with like neighbours, and to about 0.03 electron. In our tests such counts followed large changes of a gradient, but not always those of about 10%. In a few test crystals an s electron was worth about −19 mm/s of shift, and a p electron +1."]}, "run_times": {"this_property": ["r²SCAN single point with electric field gradients (13 atoms, 196 k-points): 24 s on 4 vCPUs (Intel Xeon).", "r²SCAN single point (13 atoms, 196 k-points): 25 s on 4 vCPUs (Intel Xeon).", "Together these used 3.3 vCPU-minutes."]}}